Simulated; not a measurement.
{"series": "Wet etching of Ge(SiH₃)F₂–H, with 3 further water molecules", "what_changes": "the etchant", "about": "These values are gathered from the members' own records, and the series may have further members that aren't given here. A pair of members is compared in the methods that have both. The methods disagree on it if two put it in opposite orders, each by more than any stated margin, and it's otherwise too close to tell if one is within that margin. Signs are counted likewise. A percentage is null where the mean size is within the margin. Agreement between methods doesn't show that they're right.", "quantities": [{"quantity": "the free-energy barrier at 25 °C, in kJ/mol, as the largest rise from the separate reactants, their complex or an intermediate", "methods_and_checks": ["Each cluster is a free molecule, whose name gives the bond that breaks after a dash, or as atoms 1 and 2 of its SMILES, and one step's rate isn't a film's etch rate. The functionals' values are def2-TZVPD single points by PySCF 2.15.1, in SMD water unless another continuum is named, on B3LYP-D4's structures, which a learned potential proposed, and with B3LYP-D4's vibrations. Any CCSD(T) is Psi4 1.11's DLPNO, with MP2's correction to the basis limit and ωB97M-V's solvation. The separate reactants are the cluster alone, and the etchant with its waters, each at 1 mol/L but for water, which is pure. Every method's barrier is along the path whose top is the lowest found by ωB97M-V, though it may start from a minimum beside that path, and every method's highest free energy is on that same path, which needn't be the lowest by the other methods. These calculations missed their check against measurements. ωB97M-V's barriers are 13 kJ/mol (17%) off on average for molecules in water, and order 49 of 53 clearly different pairs rightly, but its differences are about as far off as the measured ones are large. Against films' etch rates it's 27 kJ/mol (30%) off for Si, Ge and their compounds, and 44 (54%) too low for metals' oxides. It orders only 24 of 35 clear pairs of films rightly, and wrongly makes nitride faster than silica in dilute HF, and Ge slower than Si in H₂O₂.", {"for": ["OH⁻"], "about": "Water's own path also runs in such a bath, so a barrier above water's doesn't mean that this etchant slows the step."}, {"for": ["H₂O₂, as an oxidant", "HO₂⁻, as an oxidant", "peracetic acid, as an oxidant"], "about": "In our oxidations by peroxides, ωB97M-V is on average 14 kJ/mol (about 12% of the barrier) above CCSD(T) at 100 highest saddles whose O–O is over 1.7 Å, by up to 49, but on average level with it at 292 shorter ones. So a barrier with a long O–O is probably too high, and its choice between two mechanisms with unlike O–O lengths is unreliable."}, {"for": ["H₂O₂, as an oxidant", "HO₂⁻, as an oxidant", "peracetic acid, as an oxidant"], "about": "The products' complex is the lowest oxidised form that was found, which may lie further steps beyond the last saddle."}], "members": [{"member": "water", "note": "Associative.", "ωB97M-V": 118.9, "PBE0-D3(BJ)": 106.7, "r²SCAN-D4": 88.9, "LC-ωPBE-D3(BJ)": 121.8, "CCSD(T)": 134.0, "ωB97M-V in C-PCM": 118.7}, {"member": "OH⁻", "note": "Associative. Its record lists a doubt.", "ωB97M-V": 130.5, "PBE0-D3(BJ)": 123.1, "r²SCAN-D4": 120.9, "LC-ωPBE-D3(BJ)": 135.3, "CCSD(T)": 133.7, "ωB97M-V in C-PCM": 121.2}, {"member": "HF", "note": "Associative.", "ωB97M-V": 118.9, "PBE0-D3(BJ)": 111.9, "r²SCAN-D4": 93.5, "LC-ωPBE-D3(BJ)": 126.6, "CCSD(T)": 134.5, "ωB97M-V in C-PCM": 119.8}, {"member": "F⁻", "note": "Associative.", "ωB97M-V": 138.2, "PBE0-D3(BJ)": 131.2, "r²SCAN-D4": 105.0, "LC-ωPBE-D3(BJ)": 145.7, "CCSD(T)": 171.6, "ωB97M-V in C-PCM": 135.1}, {"member": "HF₂⁻", "note": "Associative.", "ωB97M-V": 113.6, "PBE0-D3(BJ)": 108.5, "r²SCAN-D4": 78.4, "LC-ωPBE-D3(BJ)": 125.1, "ωB97M-V in C-PCM": 106.7}, {"member": "H₂O₂, as an oxidant", "note": "Oxidation in several steps.", "ωB97M-V": 131.4, "PBE0-D3(BJ)": 117.4, "r²SCAN-D4": 82.1, "LC-ωPBE-D3(BJ)": 154.0, "ωB97M-V in C-PCM": 131.9}, {"member": "HO₂⁻, as an oxidant", "note": "Oxidation in several steps.", "ωB97M-V": 125.9, "PBE0-D3(BJ)": 103.8, "LC-ωPBE-D3(BJ)": 147.6, "ωB97M-V in C-PCM": 127.1}, {"member": "peracetic acid, as an oxidant", "note": "Oxidation in several steps.", "ωB97M-V": 131.5, "LC-ωPBE-D3(BJ)": 151.8, "ωB97M-V in C-PCM": 137.3}]}, {"quantity": "the path's highest free energy above the separate reactants at 25 °C, in kJ/mol", "methods_and_checks": ["Each cluster is a free molecule, whose name gives the bond that breaks after a dash, or as atoms 1 and 2 of its SMILES, and one step's rate isn't a film's etch rate. The functionals' values are def2-TZVPD single points by PySCF 2.15.1, in SMD water unless another continuum is named, on B3LYP-D4's structures, which a learned potential proposed, and with B3LYP-D4's vibrations. Any CCSD(T) is Psi4 1.11's DLPNO, with MP2's correction to the basis limit and ωB97M-V's solvation. The separate reactants are the cluster alone, and the etchant with its waters, each at 1 mol/L but for water, which is pure. Every method's barrier is along the path whose top is the lowest found by ωB97M-V, though it may start from a minimum beside that path, and every method's highest free energy is on that same path, which needn't be the lowest by the other methods. These calculations missed their check against measurements. ωB97M-V's barriers are 13 kJ/mol (17%) off on average for molecules in water, and order 49 of 53 clearly different pairs rightly, but its differences are about as far off as the measured ones are large. Against films' etch rates it's 27 kJ/mol (30%) off for Si, Ge and their compounds, and 44 (54%) too low for metals' oxides. It orders only 24 of 35 clear pairs of films rightly, and wrongly makes nitride faster than silica in dilute HF, and Ge slower than Si in H₂O₂.", {"for": ["OH⁻"], "about": "Water's own path also runs in such a bath, so a barrier above water's doesn't mean that this etchant slows the step."}, {"for": ["H₂O₂, as an oxidant", "HO₂⁻, as an oxidant", "peracetic acid, as an oxidant"], "about": "In our oxidations by peroxides, ωB97M-V is on average 14 kJ/mol (about 12% of the barrier) above CCSD(T) at 100 highest saddles whose O–O is over 1.7 Å, by up to 49, but on average level with it at 292 shorter ones. So a barrier with a long O–O is probably too high, and its choice between two mechanisms with unlike O–O lengths is unreliable."}, {"for": ["H₂O₂, as an oxidant", "HO₂⁻, as an oxidant", "peracetic acid, as an oxidant"], "about": "The products' complex is the lowest oxidised form that was found, which may lie further steps beyond the last saddle."}], "members": [{"member": "water", "ωB97M-V": 118.9, "PBE0-D3(BJ)": 106.7, "r²SCAN-D4": 88.9, "LC-ωPBE-D3(BJ)": 121.8, "CCSD(T)": 134.0, "ωB97M-V in C-PCM": 118.7}, {"member": "OH⁻", "ωB97M-V": 79.1, "PBE0-D3(BJ)": 79.4, "r²SCAN-D4": 70.1, "LC-ωPBE-D3(BJ)": 88.3, "CCSD(T)": 90.0, "ωB97M-V in C-PCM": 70.3}, {"member": "HF", "ωB97M-V": 118.9, "PBE0-D3(BJ)": 111.9, "r²SCAN-D4": 93.5, "LC-ωPBE-D3(BJ)": 126.6, "CCSD(T)": 134.5, "ωB97M-V in C-PCM": 119.8}, {"member": "F⁻", "ωB97M-V": 138.2, "PBE0-D3(BJ)": 131.2, "r²SCAN-D4": 105.0, "LC-ωPBE-D3(BJ)": 145.7, "CCSD(T)": 171.6, "ωB97M-V in C-PCM": 130.3}, {"member": "HF₂⁻", "ωB97M-V": 113.6, "PBE0-D3(BJ)": 108.5, "r²SCAN-D4": 78.4, "LC-ωPBE-D3(BJ)": 125.1, "ωB97M-V in C-PCM": 106.7}, {"member": "H₂O₂, as an oxidant", "ωB97M-V": 131.4, "PBE0-D3(BJ)": 117.4, "r²SCAN-D4": 82.1, "LC-ωPBE-D3(BJ)": 154.0, "ωB97M-V in C-PCM": 131.9}, {"member": "HO₂⁻, as an oxidant", "ωB97M-V": 96.3, "PBE0-D3(BJ)": 79.5, "LC-ωPBE-D3(BJ)": 123.2, "ωB97M-V in C-PCM": 87.8}, {"member": "peracetic acid, as an oxidant", "ωB97M-V": 131.5, "LC-ωPBE-D3(BJ)": 151.8, "ωB97M-V in C-PCM": 137.3}]}, {"quantity": "the free energy of the whole reaction with the neutral reagent, between separate molecules with no explicit water at 25 °C, in kJ/mol", "methods_and_checks": ["Each cluster is a free molecule, whose name gives the bond that breaks after a dash, or as atoms 1 and 2 of its SMILES, and one step's rate isn't a film's etch rate. The functionals' values are def2-TZVPD single points by PySCF 2.15.1, in SMD water unless another continuum is named, on B3LYP-D4's structures, which a learned potential proposed, and with B3LYP-D4's vibrations. Any CCSD(T) is Psi4 1.11's DLPNO, with MP2's correction to the basis limit and ωB97M-V's solvation. The separate reactants are the cluster alone, and the etchant with its waters, each at 1 mol/L but for water, which is pure.", "Against eight measured equilibria, ωB97M-V's net reactions are 28 kJ/mol (109%) too favourable for the four in which HF replaces a borate's OH, and 6 (47%) off on average for the rest.", {"for": ["HF"], "about": "Against the NBS tables (Wagman et al., J. Phys. Chem. Ref. Data 11, Suppl. 2, 1982), ωB97M-V in SMD hydrates a lone HF 14 kJ/mol (43%) too weakly, and a water 4 kJ/mol (16%) too strongly, which by itself makes the side with HF too high."}], "members": [{"member": "water", "ωB97M-V": -24.3, "PBE0-D3(BJ)": -18.8, "r²SCAN-D4": -31.9, "LC-ωPBE-D3(BJ)": -19.9, "CCSD(T)": -23.1, "ωB97M-V in C-PCM": -31.6}, {"member": "HF", "ωB97M-V": -42.7, "PBE0-D3(BJ)": -34.5, "r²SCAN-D4": -50.6, "LC-ωPBE-D3(BJ)": -36.8, "CCSD(T)": -37.4, "ωB97M-V in C-PCM": -47.6}, {"member": "H₂O₂, as an oxidant", "ωB97M-V": -381.8, "PBE0-D3(BJ)": -377.0, "r²SCAN-D4": -381.1, "LC-ωPBE-D3(BJ)": -381.9, "CCSD(T)": -393.4, "ωB97M-V in C-PCM": -379.2}, {"member": "peracetic acid, as an oxidant", "ωB97M-V": -385.2, "PBE0-D3(BJ)": -378.0, "r²SCAN-D4": -374.9, "LC-ωPBE-D3(BJ)": -386.3, "CCSD(T)": -394.0, "ωB97M-V in C-PCM": -380.6}], "agreement": {"margin": 4.0, "all methods": {"on_each_member's_sign": {"agree": 4, "disagree": 0}, "on_each_pair's_order": {"agree": 5, "disagree": 1}}, "PBE0-D3(BJ) against ωB97M-V": {"on_each_member's_sign": {"agree": 4, "disagree": 0}, "on_each_pair's_order": {"agree": 5, "disagree": 0, "too_close_to_tell": 1}, "mean_difference": 6.43, "mean_absolute_difference_as_percent_of_the_mean_size": 3.1, "mean_absolute_difference_in_changes_between_members_as_percent_of_their_mean_size": 0.8}, "r²SCAN-D4 against ωB97M-V": {"on_each_member's_sign": {"agree": 4, "disagree": 0}, "on_each_pair's_order": {"agree": 5, "disagree": 0, "too_close_to_tell": 1}, "mean_difference": -1.12, "mean_absolute_difference_as_percent_of_the_mean_size": 3.2, "mean_absolute_difference_in_changes_between_members_as_percent_of_their_mean_size": 4.4}, "LC-ωPBE-D3(BJ) against ωB97M-V": {"on_each_member's_sign": {"agree": 4, "disagree": 0}, "on_each_pair's_order": {"agree": 5, "disagree": 0, "too_close_to_tell": 1}, "mean_difference": 2.28, "mean_absolute_difference_as_percent_of_the_mean_size": 1.4, "mean_absolute_difference_in_changes_between_members_as_percent_of_their_mean_size": 1.8}, "CCSD(T) against ωB97M-V": {"on_each_member's_sign": {"agree": 4, "disagree": 0}, "on_each_pair's_order": {"agree": 5, "disagree": 0, "too_close_to_tell": 1}, "mean_difference": -3.47, "mean_absolute_difference_as_percent_of_the_mean_size": 3.2, "mean_absolute_difference_in_changes_between_members_as_percent_of_their_mean_size": 4.3}, "ωB97M-V in C-PCM against ωB97M-V": {"on_each_member's_sign": {"agree": 4, "disagree": 0}, "on_each_pair's_order": {"agree": 5, "disagree": 0, "too_close_to_tell": 1}, "mean_difference": -1.25, "mean_absolute_difference_as_percent_of_the_mean_size": 2.3, "mean_absolute_difference_in_changes_between_members_as_percent_of_their_mean_size": 3.0}}}]}